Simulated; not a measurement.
{"step": "SiBrCH3* → CH3* + SiBr*", "face": "ZrSi₂(021)", "about": "Part of a network of reactions for the thermal atomic layer deposition of ZrSi2 on itself. The slab was cut from the crystal at rev-vdW-DF2's lattice (a = 3.698, b = 14.789, c = 3.674 Å), and is 8.9 Å thick, with its lowest 56% of atoms held and Si outermost. In rev-vdW-DF2 it had the lowest surface energy, by only 2.8%, of 36 endings of 9 low-index faces that aren't polar, each in its smallest cell, at chemical potentials midway between those of the film's equilibria with its two neighbouring solids. In rev-vdW-DF2's tests of this slab with Cl, CO and an adatom, a finer k-mesh than the energies' moved an energy of adsorption by up to 0.02 eV (1.3%), a wider cell (where the site was the same) by 0.03 eV (2.3%), and more held layers by 0.10 eV (7.1%), where the percentages are of those energies' mean size. By rev-vdW-DF2's static energies this ending would take up more Si even at the film's Si-poor limit, so a lone fragment here binds to a face that would probably be partly covered.", "method": "Plane-wave PAW DFT in our DFT code. rev-vdW-DF2 made the structures and vibrations, from starts that learned potentials proposed, and r²SCAN+rVV10, optB88-vdW and RPBE are single points on those structures. optB88-vdW is close kin to rev-vdW-DF2, so their agreement shows little, and RPBE has no dispersion, so it binds large fragments too weakly. A star marks what is adsorbed. Each fragment is alone in its cell on a clean face, where a film that grows is crowded and rough. Energies are electronic, with no zero-point energy unless they say so. The slab is Zr18Si36, with its lowest 30 atoms held, in a cell of 0.92 nm² by 25 Å, with a dipole correction. Its k-mesh is 2×2 shifted for structures and 3×3 for energies, which are extrapolated from a Gaussian smearing of 0.2 eV. Each energy had a search for lower electronic states. rev-vdW-DF2's also tested for a magnet, and the other methods have spin only where it found one. Wavenumbers are with the slab held still, so by the reduced mass the stretch of a bond to one of its atoms is too low, by up to about half where that atom is much the lighter. Reactants and products are each at their lowest found, and apart, from runs that aren't among those timed here. Atoms count as bonded within 1.22 times the sum of their covalent radii plus 0.1 Å, and hollows of different stacking aren't told apart.", "search": "The learned potential PET-MAD began 18 scans and 40 guesses with the bonds half made, and refined the lowest, which it also tried at 24 other places. Another learned potential climbed from 32 copies of the lowest tops. DFT tried 3 of the lowest paths, and a lower one may exist. Moves between sites and conformers are taken to be faster than the step. One calculator jumped between all these structures, which is the likely cause of any warning on its trajectory's energy.", "known_errors": ["Against 15 barriers of small molecules on Ru, Rh, Ir and NiAl, derived from measurements (three are those of functionals that match molecular beams, one of them RPBE), the mean absolute error was 0.41 eV (46% of the mean size) in rev-vdW-DF2, 0.50 (55%) in r²SCAN+rVV10, 0.35 (39%) in optB88-vdW and 0.16 (18%) in RPBE. On average rev-vdW-DF2 put the 7 from the gas 0.56 eV (77%) too low, the 5 splittings on the surface 0.29 eV (31%) too low and the 3 recombinations 0.28 eV (22%) too high. In rev-vdW-DF2, 29 differences between them of over 0.2 eV (0.87 on average) were 58% off, and 86% had the right sign. So rev-vdW-DF2 missed our pass mark (0.2 eV and 25%, with differences under 50% off and 85% right in sign). RPBE met it. Trends between faces are barely tested. No measured case had a halogen, a precursor or a large ligand, or was on Mo or a silicide.", "A random 162 steps were searched again on PET-MAD alone, about three times as hard and from another seed. In rev-vdW-DF2 its top was over 0.1 eV lower (about 14% of a typical barrier) in 24, and that much higher in 11. Only 10 of the lower ones were converged saddles that lead to the products, and those were at most 0.5 eV lower.", "As a test of the program alone, VASP made r²SCAN+rVV10 single points on the same structures for 1099 steps of smaller fragments without spin. Its barriers differed from our DFT code's by a mean 0.004 eV (0.6% of their mean size), and by at most 0.03."], "outcome": "The top is a saddle that was converged on DFT's forces, with a negative curvature along its mode. DFT relaxations from its two sides gave the structures before and after it. Those could stop at 0.05 eV/Å, so either may be a shelf and no true minimum.", "top_above_the_reactants_eV": {"rev-vdW-DF2": 1.36, "r²SCAN+rVV10": 1.46, "optB88-vdW": 1.41, "RPBE": 1.4, "range": "0.10 eV, 7% of their mean size (0.10 eV without RPBE)"}, "reaction_energy_eV": {"rev-vdW-DF2": -0.56, "r²SCAN+rVV10": -0.61, "optB88-vdW": -0.46, "RPBE": -0.52, "range": "0.15 eV, 28% of their mean size (0.15 eV without RPBE)", "signs": "agree"}, "rates": {"about": "By transition-state theory, at kT/h over the highest in free energy of the top and the two sides, with no tunnelling, diffusion or count of equivalent paths. Where two fragments meet, a constant is per site, and is to be multiplied by both coverages. The adsorbate's atoms vibrate harmonically on a rigid slab, with imaginary modes and those under 50 cm⁻¹ raised to that, which understates the entropy of what is loosely bound.", "°C": [200, 300, 400], "forward": {"rev-vdW-DF2_zero_point_change_to_the_top_eV": -0.04, "rev-vdW-DF2_prefactor_over_the_top_at_300_°C_per_s": "1.9e+12", "log10_rate_constant_per_s": {"rev-vdW-DF2": [-1.8, 0.7, 2.4], "r²SCAN+rVV10": [-2.9, -0.2, 1.7], "optB88-vdW": [-2.3, 0.2, 2.1], "RPBE": [-2.3, 0.3, 2.1], "range": [1.1, 0.9, 0.7], "range_without_RPBE": [1.1, 0.9, 0.7]}}, "backward": {"rev-vdW-DF2_zero_point_change_to_the_top_eV": -0.02, "rev-vdW-DF2_prefactor_over_the_top_at_300_°C_per_s": "4.0e+12", "log10_rate_constant_per_s": {"rev-vdW-DF2": [-7.6, -4.1, -1.6], "r²SCAN+rVV10": [-9.2, -5.4, -2.7], "optB88-vdW": [-7.2, -3.7, -1.2], "RPBE": [-7.7, -4.1, -1.6], "range": [2.0, 1.7, 1.5], "range_without_RPBE": [2.0, 1.7, 1.5]}}}, "in_rev-vdW-DF2": {"apart": {"SiBrCH3*": "Si to 2 Si and 1 Zr", "CH3*": "C to 1 Si and 1 Zr; H to 1 Zr", "SiBr*": "Si to 3 Si and 2 Zr"}, "along_the_path": {"before": {"eV_against_the_top_on_the_structures_mesh": -1.31, "parting_C1–Si5_Å": 1.88, "bonded": "Si to 2 Si and 2 Zr; Br to 1 Zr"}, "top": {"eV_against_the_top_on_the_structures_mesh": 0.0, "parting_C1–Si5_Å": 2.26, "bonded": "C to 1 Si; Si to 2 Si and 1 Zr"}, "after": {"eV_against_the_top_on_the_structures_mesh": -1.17, "parting_C1–Si5_Å": 3.09, "bonded": "C to 1 Si and 1 Zr; H to 1 Zr; Si to 2 Si and 2 Zr"}}, "at_the_top": {"bonds_to_the_slab_Å": {"C1–Si(s)": [2.15], "Si5–Si(s)": [2.36, 2.46], "Si5–Zr(s)": [2.63]}, "own_bonds_Å": {"C1–H2": 1.11, "C1–H3": 1.11, "C1–H4": 1.1, "C1–Si5": 2.26, "Si5–Br6": 2.28}, "bader_charge_e": -0.54, "bader_charges_e": {"C1": -0.71, "H2": 0.07, "H3": 0.06, "H4": 0.05, "Si5": 0.61, "Br6": -0.62}, "work_function_eV": {"clean": 4.95, "with_it": 4.71}, "d_band_centre_of_the_bonded_atoms_when_clean_eV": 1.29, "largest_move_of_a_slab_atom_Å": 0.17, "wavenumbers_cm-1": "213i 34 47 103 137 202 267 286 353 428 598 708 1190 1352 1368 2856 2918 3033", "structure_Å": "C1 0.00 0.00 1.58; H2 0.07 1.06 1.26; H3 0.89 -0.10 2.24; H4 -0.91 -0.15 2.18; Si5 0.63 -2.10 1.05; Br6 0.33 -2.84 3.18; Si(s) -0.33 -0.44 -0.49; Zr(s) 0.21 -3.11 -1.35; Si(s) 2.79 -2.46 0.14"}}, "run_times": ["a search for a fragment's poses with the learned potential PET-MAD (60 atoms): 479 s on 16 vCPUs (Intel Xeon).", "a search for a step's saddles with the learned potential PET-MAD (60 atoms): 584 s on 16 vCPUs (AMD EPYC).", "rev-vdW-DF2 search for a saddle and its ends in our DFT code, with the learned potential PET-MAD choosing the steps (60 atoms): 702 s on 16 vCPUs (Intel Xeon).", "rev-vdW-DF2 relaxation of a slab in our DFT code (54 atoms): 18 s on 16 vCPUs (AMD EPYC).", "rev-vdW-DF2 single point on a slab in our DFT code, with a search for lower electronic states, 3 runs (54 to 60 atoms): 11 to 182 s each on 16 vCPUs (AMD EPYC).", "r²SCAN+rVV10 single point on a slab in our DFT code, with a search for lower electronic states, 2 runs (54 to 60 atoms): 85 to 105 s each on 16 vCPUs (Intel Xeon).", "optB88-vdW single point on a slab in our DFT code, with a search for lower electronic states, 2 runs (54 to 60 atoms): 50 s each on 16 vCPUs (Intel Xeon).", "RPBE single point on a slab in our DFT code, with a search for lower electronic states, 2 runs (54 to 60 atoms): 16 to 88 s each on 16 vCPUs (AMD EPYC, Intel Xeon).", "searches for saddles and their ends with a learned potential, and not DFT (60 atoms): 26 s on one shared H100.", "rev-vdW-DF2 force constants of an adsorbate by finite differences in our DFT code (60 atoms): 669 s on 16 vCPUs (Intel Xeon)."]}